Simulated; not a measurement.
{"formula": "AgGa2Te3I", "space_group": "Cm", "property": "electric field gradients and quadrupole couplings", "method": {"name": "r²SCAN+rVV10", "program": "dft", "known_error": "In our tests on 74 crystals, 83 quadrupole couplings of various elements lay typically 10% from the measured ones, and within 25% four times in five, though small ones can be far off."}, "notes": ["The gradients are for atoms at rest. Vzz is the tensor's principal value of largest size. A coupling is the size of eQVzz/h, for the isotope's tabulated quadrupole moment Q (Stone, IAEA, INDC(NDS)-0833, 2021). A site's number counts its element's sites in the structure's order.", "Spin–orbit coupling is left out, which can move the gradients at and beside Te and I. In our tests it moved some heavy elements' by next to nothing, and Bi's in Bi₂Se₃ by over half.", "The remaining notes are on the crystal's structure and ground state.", "r²SCAN+rVV10 puts Cu's and Ag's filled d levels too high, so such a compound's gap is typically 0.6 to 1.1 eV too narrow, and can close."], "values": {"sites": {"Ag": {"Vzz_1e21_V_per_m2": -5.21, "asymmetry": 0.2}, "Ga1": {"Vzz_1e21_V_per_m2": -2.28, "asymmetry": 0.37, "isotope": "69Ga", "quadrupole_coupling_size_MHz": 9.41, "highest_NQR_line_MHz": 4.81}, "Ga2": {"Vzz_1e21_V_per_m2": 2.26, "asymmetry": 0.63, "isotope": "69Ga", "quadrupole_coupling_size_MHz": 9.36, "highest_NQR_line_MHz": 4.98}, "Te1": {"Vzz_1e21_V_per_m2": -39.6, "asymmetry": 0.51}, "Te2": {"Vzz_1e21_V_per_m2": -28.1, "asymmetry": 0.23}, "Te3": {"Vzz_1e21_V_per_m2": -33.3, "asymmetry": 0.68}, "I": {"Vzz_1e21_V_per_m2": 52.7, "asymmetry": 0.63, "Vzz_axis": "towards a neighbouring Ga", "isotope": "127I", "quadrupole_coupling_size_MHz": 876, "highest_NQR_line_MHz": 246}}}, "structure": {"cell": {"a": 14.104, "b": 4.201, "c": 7.784, "beta": 99.7}, "sites": [["Ag", "2a", 0, 0, 0], ["Ga", "2a", 0.2479, 0, 0.7051], ["Ga", "2a", 0.4933, 0, 0.4778], ["Te", "2a", 0.4346, 0, 0.7784], ["Te", "2a", 0.6841, 0, 0.5078], ["Te", "2a", 0.9245, 0, 0.2972], ["I", "2a", 0.2026, 0, 0.0139]], "relaxed_in": "r²SCAN+rVV10", "starting_structure": "a calculated one, made by putting other elements into a structure from the Materials Project or the Crystallography Open Database and relaxing it with the learned potential PET-OMat"}, "ground_state": {"method": "r²SCAN+rVV10", "program": "dft", "energy_above_hull_meV_per_atom": 22, "magnetic_order": "none"}, "notes_on_the_results": {"notes": ["By Löwdin's projections, I's p orbital along the axis of Vzz holds 1.49 electrons, and the two across it 1.87 each on average. These counts move charge from anions to cations, so they compare only between sites with like neighbours, and to about 0.03 electron. In our tests such counts followed large changes of a gradient, but not always those of about 10%."]}, "run_times": {"this_property": ["r²SCAN+rVV10 single point with electric field gradients (7 atoms, 200 k-points): 67 s on 4 vCPUs (Intel Xeon).", "r²SCAN+rVV10 single point (7 atoms, 200 k-points): 85 s on 4 vCPUs (Intel Xeon).", "Together these used 10 vCPU-minutes."]}}